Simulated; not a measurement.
{"formula": "Rb2BaPbBr6", "space_group": "P2_1/c", "property": "orbital make-up of the electronic states", "method": {"name": "r²SCAN+rVV10, with Löwdin's projections of the states", "program": "our DFT code", "known_error": "In our tests on 61 crystals, our DFT code and VASP agreed within 0.05 eV on a centre and 1 point on a share nine times in ten, but another choice of orbitals often changes a share by 10 to 60% of itself, and typically moves a centre by 0.1 eV, or by 0.3 for an early metal's d and 0.7 for a metal's p."}, "notes": ["Our DFT code projects the states on free atoms' orbitals, made orthogonal by Löwdin's method, and our own script averages over energy, so counts and shares are approximate.", "A shell's centre is the mean energy of the middle 80% of its filled states, over all its element's atoms, and its marks are the means around their 10% and 90% points. Its count includes its share of the bonds, so a formally empty shell has one too.", "Energies are from the valence-band top, and states are counted down to −17 eV. A shell may have gaps between its marks, so its centre is a mean and needn't be a level. Weight in a distant band can pull a mark far out, and the centre too.", "The shares of the highest filled and the lowest empty state are means over any states that are degenerate with them. Those within 0.3 eV can differ, since a flatter band nearby can outweigh that state.", "The rest of the states lies in shells that aren't named, such as most elements' outer s, or in no orbital, as between the atoms. Most metals' empty p shells aren't projected on, so their neighbours' counts and shares take in part of that weight.", "The empty d shell of Ba is projected on for the shares, and not for the counts.", "The d shell of Ba is wide enough to take in part of the neighbours' states, so its weight in the filled states can be too high.", "These states are calculated without spin–orbit coupling, which would split Ba 5p, Br 4p, Pb 6p and Rb 4p.", "The remaining notes are on the crystal's structure and ground state.", "Without spin–orbit coupling, the gap in r²SCAN+rVV10 of a halide of Tl or Pb is typically about 10% too narrow.", "With spin–orbit coupling a gap in r²SCAN+rVV10 is usually too narrow, so it needn't be nearer the real one than the gap without."], "structure": {"cell": {"a": 7.821, "b": 8.625, "c": 13.83, "beta": 123.45}, "sites": [["Rb", "4e", 0.2902, 0.0924, 0.7527], ["Ba", "2a", 0, 0, 0], ["Pb", "2d", 0.5, 0, 0.5], ["Br", "4e", 0.1272, 0.0445, 0.259], ["Br", "4e", 0.2475, 0.6829, 0.0636], ["Br", "4e", 0.3951, 0.1958, 0.0644]], "relaxed_in": "r²SCAN+rVV10", "starting_structure": "a calculated one from the Alexandria database"}, "values": {"filled_shells": {"Rb 4p": {"electrons_per_atom": 6.0, "centre_eV": -9.36, "lower_mark_eV": -9.4, "upper_mark_eV": -9.3}, "Ba 5p": {"electrons_per_atom": 6.0, "centre_eV": -11.39, "lower_mark_eV": -12.1, "upper_mark_eV": -11.4}, "Pb 6s": {"electrons_per_atom": 2.0, "centre_eV": -6.07, "lower_mark_eV": -7.4, "upper_mark_eV": -0.2}, "Pb 6p": {"electrons_per_atom": 1.4, "centre_eV": null, "lower_mark_eV": null, "upper_mark_eV": -2.0}, "Br 4p": {"electrons_per_atom": 5.7, "centre_eV": -1.24, "lower_mark_eV": -2.2, "upper_mark_eV": -0.7}}, "shares_within_0.3_eV_of_the_valence_band_top_percent": {"Br 4p": 79, "Pb 6s": 17, "Ba 5d": 2, "the rest": 2}, "shares_within_0.3_eV_of_the_conduction_band_bottom_percent": {"Pb 6p": 57, "Ba 5d": 16, "Br 4p": 10, "the rest": 17}, "shares_of_the_highest_filled_state_percent": {"Br 4p": 80, "Pb 6s": 18, "the rest": 2}, "shares_of_the_lowest_empty_state_percent": {"Pb 6p": 53, "Ba 5d": 20, "Br 4p": 7, "the rest": 20}}, "ground_state": {"method": "r²SCAN+rVV10", "program": "our DFT code", "energy_above_hull_meV_per_atom": 48, "magnetic_order": "none"}, "notes_on_the_results": {"notes": ["Part of Pb 6p lies far down, among the s bands, which pull its lower mark down to −13.6 eV, and can pull its centre too, which comes out at −3.56 eV, so neither is given as a value.", "The highest energy at which Rb 4p holds most of the states is −9.26 eV, and the next band begins 2.40 eV above that. The highest energy at which Ba 5p holds most of the states is −11.31 eV, and the next band begins 1.90 eV above that."]}, "run_times": {"this_property": ["Our DFT code, r²SCAN+rVV10 single point with density of states, 2 runs (20 atoms, 36 k-points, 245-point k-mesh for the density of states): 73 to 91 s each on 16 vCPUs (Intel Xeon).", "Of these, the runs added for the analysis of the shells (methods run: r²SCAN+rVV10) used 19 vCPU-minutes.", "Of these, the runs added for the analysis of the band edges (methods run: r²SCAN+rVV10) used 24 vCPU-minutes.", "A calculation may also rest on runs that weren't added for it."]}}